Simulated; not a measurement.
{"formula": "Mg7(HPO4)4(PO4)2", "space_group": "P-1", "property": "band gap", "method": {"name": "HSE06, without phonons or spin–orbit coupling, but for the values that name the coupling", "program": "dft"}, "notes": ["Coordinates of k are in the reciprocal axes of the conventional cell."], "values": {"band_gap_eV": 7.23, "gap_type": "indirect", "valence_top_at": "zone-boundary point k = (0.5, 0, −0.5)", "conduction_bottom_at": "Γ", "least_direct_gap_eV": 7.34, "least_direct_gap_at": "Γ", "band_gap_with_spin_orbit_eV": 7.23}, "structure": {"cell": {"a": 6.425, "b": 7.84, "c": 9.431, "alpha": 104.58, "beta": 108.54, "gamma": 101.08}, "sites": [["Mg", "1a", 0, 0, 0], ["Mg", "2i", 0.0534, 0.7108, 0.5142], ["Mg", "2i", 0.2762, 0.8088, 0.2848], ["Mg", "2i", 0.3839, 0.4574, 0.1097], ["H", "2i", 0.1775, 0.875, 0.8064], ["H", "2i", 0.3657, 0.4192, 0.5621], ["P", "2i", 0.0891, 0.5815, 0.8281], ["P", "2i", 0.2276, 0.1465, 0.777], ["P", "2i", 0.4104, 0.2328, 0.372], ["O", "2i", 0.0193, 0.1762, 0.6622], ["O", "2i", 0.059, 0.5456, 0.6536], ["O", "2i", 0.1094, 0.7866, 0.9048], ["O", "2i", 0.1236, 0.5398, 0.1641], ["O", "2i", 0.2006, 0.9321, 0.7211], ["O", "2i", 0.2211, 0.1879, 0.9438], ["O", "2i", 0.2621, 0.05, 0.2408], ["O", "2i", 0.2672, 0.2976, 0.4753], ["O", "2i", 0.3073, 0.5382, 0.9144], ["O", "2i", 0.379, 0.7886, 0.5079], ["O", "2i", 0.4525, 0.2431, 0.7705], ["O", "2i", 0.4744, 0.385, 0.3078]], "relaxed_in": "r²SCAN", "starting_structure": "a measured one from the Crystallography Open Database"}, "ground_state": {"method": "r²SCAN", "program": "dft", "energy_above_hull_meV_per_atom": 0, "band_gap_eV": 6.06, "magnetic_order": "none"}, "notes_on_the_results": {"notes": ["Spin–orbit coupling doesn't change the gap in r²SCAN on this structure, and so is taken not to change HSE06's."], "on_the_method": {"known_error": "In our tests on 19 crystals other than halides to which it gave over 6 eV, HSE06 missed the measured gap, mostly an edge of absorption, by 0.65 eV on average, and was usually too narrow."}}, "run_times": {"this_property": ["HSE06 single point with band energies (41 atoms, 12 k-points, bands at 6 k-points): 34 s on 16 vCPUs (AMD EPYC).", "r²SCAN+SOC single point with band energies (41 atoms, 36 k-points, with a search for the band edges over many further k-points): 49 s on 16 vCPUs (AMD EPYC).", "Together these used 22 vCPU-minutes.", "Of these, the runs added for a study of the band edges with spin–orbit coupling (methods run: r²SCAN+SOC) used 13 vCPU-minutes.", "A calculation may also rest on runs that weren't added for it."]}}